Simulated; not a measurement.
{"formula": "CsLiCd2Cl6", "space_group": "C2/c", "property": "Bader charges", "method": {"name": "r²SCAN+rVV10, with Bader's analysis of the density", "program": "our DFT code", "known_error": "In our tests on over 100 crystals, our DFT code's and VASP's mean charges of an element differed by 0.01 e in the median, and by about 0.3 e at most, in perchlorates, where our DFT code's match a calculation with all the electrons."}, "notes": ["Sites are numbered by element in the order of the structure's list, and are given only where an element's atoms differ by 0.05 e or more.", "A Bader charge is not an oxidation state: in a salt it's usually smaller, and in an alloy it also counts how the atoms share the space.", "Our own script averages the atoms' charges, and gives any maximum of the density on a bond between two like atoms of a non-metal or metalloid to those atoms.", "The remaining notes are on the crystal's structure and ground state.", "The gap of a halide in r²SCAN+rVV10 is typically 25 to 35% too narrow, by our tests."], "caution": "The crystal's structure or ground state is in some doubt; see the notes after the results.", "structure": {"cell": {"a": 11.699, "b": 15.621, "c": 7.721, "beta": 112.67}, "sites": [["Cs", "4e", 0, 0.1037, 0.25], ["Li", "4e", 0, 0.8055, 0.25], ["Cd", "8f", 0.1284, 0.4135, 0.1408], ["Cl", "8f", 0.0908, 0.2643, 0.0365], ["Cl", "8f", 0.1406, 0.0868, 0.7275], ["Cl", "8f", 0.1195, 0.4406, 0.4745]], "relaxed_in": "r²SCAN+rVV10", "starting_structure": "a calculated one from the Alexandria database"}, "values": {"mean_charges_e": {"Cs": 0.88, "Li": 0.9, "Cd": 1.21, "Cl": -0.7}, "charges_of_unlike_sites_e": {"Cl1": -0.73, "Cl2": -0.74, "Cl3": -0.64}, "mean_basin_volumes_Å3": {"Cs": 38.4, "Li": 3.7, "Cd": 18.4, "Cl": 34.5}}, "ground_state": {"method": "r²SCAN+rVV10", "program": "our DFT code", "energy_above_hull_meV_per_atom": 116, "magnetic_order": "none"}, "notes_on_the_results": {"notes": ["The basins leave out 12% of the cell, where the density is under 0.001 electrons per bohr³.", "The remaining notes are on the crystal's structure and ground state.", "The crystal's relaxation moved far from the starting structure."]}, "run_times": {"this_property": ["Our DFT code, r²SCAN+rVV10 single point with Bader charges (20 atoms, 60 k-points): 24 s on 16 vCPUs (Intel Xeon)."]}}